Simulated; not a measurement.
{"formula": "MgInAlF6", "space_group": "P312", "property": "orbital make-up of the electronic states", "method": {"name": "r²SCAN, with Löwdin's projections of the states", "program": "our DFT code", "known_error": "In our tests on 61 crystals, our DFT code and VASP agreed within 0.05 eV on a centre and 1 point on a share nine times in ten, but another choice of orbitals often changes a share by 10 to 60% of itself, and typically moves a centre by 0.1 eV, or by 0.3 for an early metal's d and 0.7 for a metal's p."}, "notes": ["Our DFT code projects the states on free atoms' orbitals, made orthogonal by Löwdin's method, and our own script averages over energy, so counts and shares are approximate.", "A shell's centre is the mean energy of the middle 80% of its filled states, over all its element's atoms, and its marks are the means around their 10% and 90% points. Its count includes its share of the bonds, so a formally empty shell has one too.", "What a shell has below the lowest energy that is counted, as in the 2s bands of N, O and F, is left out, so its count can be short.", "Energies are from the valence-band top, and states are counted down to −12 eV, or −17 for In 5s. A shell may have gaps between its marks, so its centre is a mean and needn't be a level. Weight in a distant band can pull a mark far out, and the centre too.", "The shares of the highest filled and the lowest empty state are means over any states that are degenerate with them. Those within 0.3 eV can differ, since a flatter band nearby can outweigh that state.", "The rest of the states lies in shells that aren't named, such as most elements' outer s, or in no orbital, as between the atoms. Most metals' empty p shells aren't projected on, so their neighbours' counts and shares take in part of that weight.", "These states are calculated without spin–orbit coupling, which would split In 5p.", "The remaining notes are on the crystal's structure and ground state.", "The gap of a halide in r²SCAN is typically 25 to 35% too narrow, by our tests."], "values": {"filled_shells": {"In 5s": {"electrons_per_atom": 1.9, "centre_eV": -0.79, "lower_mark_eV": -4.8, "upper_mark_eV": -0.2}, "In 5p": {"electrons_per_atom": 0.3, "centre_eV": -4.52, "lower_mark_eV": -6.0, "upper_mark_eV": -3.2}, "Al 3p": {"electrons_per_atom": 0.5, "centre_eV": -5.53, "lower_mark_eV": -5.9, "upper_mark_eV": -3.3}, "F 2p": {"electrons_per_atom": 5.7, "centre_eV": -4.37, "lower_mark_eV": -6.0, "upper_mark_eV": -3.2}}, "shares_within_0.3_eV_of_the_valence_band_top_percent": {"In 5s": 77, "F 2p": 19, "Al 3p": 1, "the rest": 2}, "shares_within_0.3_eV_of_the_conduction_band_bottom_percent": {"In 5p": 86, "F 2p": 5, "Al 3p": 1, "the rest": 7}, "shares_of_the_highest_filled_state_percent": {"In 5s": 76, "F 2p": 22, "Al 3p": 1, "the rest": 1}, "shares_of_the_lowest_empty_state_percent": {"In 5p": 86, "F 2p": 4, "Al 3p": 1, "the rest": 9}}, "structure": {"cell": {"a": 5.108, "c": 6.015}, "sites": [["Mg", "1a", 0, 0, 0], ["In", "1d", "1/3", "2/3", 0.5], ["Al", "1e", "2/3", "1/3", 0], ["F", "6l", 0.3584, 0.0568, 0.8297]], "relaxed_in": "r²SCAN", "starting_structure": "a calculated one from the Alexandria database"}, "ground_state": {"method": "r²SCAN", "program": "our DFT code", "energy_above_hull_meV_per_atom": 49, "magnetic_order": "none"}, "run_times": {"this_property": ["Our DFT code, r²SCAN single point with density of states (9 atoms, 144 k-points, 1,521-point k-mesh for the density of states): 10 s on 16 vCPUs (AMD EPYC)."]}}